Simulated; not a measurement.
{"formula": "KLiNpBr6", "space_group": "P-31c", "property": "magnetic ground state among collinear orders", "method": {"name": "r²SCAN+U (U = 1 eV on Np)", "program": "dft", "known_error": "Our tests don't give its error for the magnetic order of a compound of Np or Pu, and it can choose the wrong order, or give one to a crystal that really has none."}, "notes": ["The moments are spins alone, and a site's is that within a sphere whose radius is about 0.4 of its atom's shortest bond.", "The values with spin–orbit coupling rest on a further run, with no atom moved and the spins started along c. All the others leave it out. A small change in an actinide's spin doesn't show that the coupling matters little.", "The moments on neptunium are the spins alone, without the orbital moment, which opposes the spin and is usually as large or larger. The real moments on neptunium, and their order, may be quite different, or they may vanish.", "With spin–orbit coupling a gap in r²SCAN+U is usually too narrow, so it needn't be nearer the real one than the gap without."], "caution": "Some of these results are doubtful; see the notes after them.", "structure": {"cell": {"a": 7.128, "c": 14.418}, "sites": [["K", "2b", 0, 0, 0], ["Li", "2c", "1/3", "2/3", 0.25], ["Np", "2d", "2/3", "1/3", 0.25], ["Br", "12i", -0.0007, 0.3636, 0.64]], "relaxed_in": "r²SCAN+U (U = 1 eV on Np)", "starting_structure": "a calculated one from the Alexandria database"}, "values": {"magnetic_order": "ferromagnetic", "kind_of_order_is_decided_in_this_method": false, "net_moment_μB_per_formula_unit": 3.0, "magnetisation_T": 0.11, "site_moments_μB": {"Np": 2.99}, "with_spin_orbit": {"sizes_of_spin_moments_μB": {"Np": 2.84}, "net_spin_moment_μB_per_formula_unit": 2.88}, "without_it_on_the_same_k_points": {"sizes_of_spin_moments_μB": {"Np": 2.99}, "net_spin_moment_μB_per_formula_unit": 3.0}}, "ground_state": {"method": "r²SCAN+U", "program": "dft", "energy_above_hull_meV_per_atom": 12}, "notes_on_the_results": {"notes": ["The magnetic order is undecided, since the lowest states are too close to rank with confidence. One of them has opposed spins and no net moment, and the values are for another. The spins lie 7.1 Å or more apart and hardly couple, so they would be paramagnetic at all but the lowest temperatures.", "This is the lowest state found from seven collinear starts. The gap depends on the order: in r²SCAN+U and on the same k-points, another state, with opposed spins and no net moment, has a gap that is 0.07 eV wider.", "The electrons with a U may settle in several states, and this is the lowest that a search found in this cell."]}}